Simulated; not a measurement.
{"formula": "Y3ScO6", "space_group": "Cmc2_1", "property": "point defect", "of": {"defect": "Er on Y's site", "site": ["Y", "8b", 0.1998, 0.3874, 0.053]}, "method": {"name": "HSE06 supercell at one k-point, with the atoms held where r²SCAN left them after a search in PBEsol, and corrected for its size, with the 4f electrons of Er held in the core, as many as Er³⁺ has", "program": "VASP 6.6.1, with our DFT code for the band gap and the permittivities, and pydefect 0.10.1 for the correction", "known_error": "This sort of defect wasn't checked systematically, but donors' levels deeper than 0.1 eV were 0.3 eV from measured ones on average, and anion vacancies' 0.5 eV; any level at which the 4f shell of Er gains or loses an electron is missing, and so is any charge that needs one."}, "notes": ["An electron that might trap itself beside it wasn't sought.", "The remaining notes are on the crystal's structure and ground state.", "The gap in r²SCAN is typically 20 to 30% too narrow, by our tests."], "caution": "Some of these results are doubtful; see the notes after them.", "structure": {"cell": {"a": 8.909, "b": 10.938, "c": 5.533}, "sites": [["Y", "4a", 0, 0.1028, 0], ["Y", "8b", 0.1998, 0.3874, 0.053], ["Sc", "4a", 0, 0.3388, 0.57], ["O", "4a", 0, 0.2775, 0.2254], ["O", "4a", 0, 0.4825, 0.8346], ["O", "8b", 0.1557, 0.2477, 0.7494], ["O", "8b", 0.1608, 0.0147, 0.2743]], "relaxed_in": "r²SCAN", "starting_structure": "a calculated one from the Alexandria database"}, "values": {"stable_charges": null, "transition_levels": null}, "ground_state": {"method": "r²SCAN", "program": "our DFT code", "energy_above_hull_meV_per_atom": 66, "magnetic_order": "none"}, "notes_on_the_results": {"notes": ["Charges from +2 to −2 were calculated, in a supercell of 80 atoms whose images lie 10.5 Å apart. There, at one mean-value k-point, away from Γ, VASP relaxed 18 defect structures with PBEsol, and then, with r²SCAN, the best at each charge that the defect held. A relaxation stops, often at its first step in the second functional, once it is predicted to gain under 4 meV more in the first or 8 meV in the second, and that gain is counted. One that runs out of steps may have up to 50 meV left. The size correction (after Kumagai and Oba) uses a static permittivity of 14.4 to 17.9 by axis. Of two sites it is on the one that is lowest at a charge of 0, by 0.04 eV in PBEsol. Its other charges were started only there, and on another site its levels may differ.", "VASP then ran HSE06 on three of the defect's structures and on the perfect cell, with the atoms held. Those are the states that were stable in r²SCAN or might become so, and the hybrid hasn't tested any other charge. The valence-band top is the perfect cell's highest level, moved by r²SCAN's step from its k-point to the true top, and the gap of 5.4 eV is HSE06's by our DFT code.", "Its levels in HSE06 aren't settled, since the study in r²SCAN, with self-interaction taken out, traps a hole on it, and the hybrid binds it less than that study does, and by under 0.6 eV if at all, on a structure from that study.", "Counting from the valence-band top, the study from r²SCAN's energies, in the same gap, has (+1/0) at 0.59 eV. That study's energy at a charge of +1 isn't plain r²SCAN's, whose self-interaction tends to spread a carrier. The trapped hole's energy is taken from its orbital, as calculated in the same structure without that carrier. Not all of that study's levels are settled.", "These further numbers aren't settled. By HSE06's own states, at +2, +1 and 0, the metastable (+1/0) lies 0.24 eV above the valence-band top, and (+2/0) lies 0.35 eV above the valence-band top.", "The remaining notes are on the crystal's structure and ground state.", "The crystal lies 66 meV per atom above another structure of this formula, one built by analogy with a form of Ho₃ScO₆, in space group R-3."]}, "run_times": {"this_property": ["Our DFT code, r²SCAN single point (20 atoms, 36 k-points): 12 s on 4 vCPUs (AMD EPYC).", "Our DFT code, HSE06 single point with band energies (20 atoms, 36 k-points, bands at 3 k-points): 87 s on 16 vCPUs (AMD EPYC).", "Our DFT code, r²SCAN single point with band energies (20 atoms, 64 k-points, bands at 4 k-points): 14 s on 4 vCPUs (AMD EPYC).", "Our DFT code, r²SCAN DFPT Γ-point phonons, permittivity and Born charges with their ground state (20 atoms, 36 k-points, further k-points of its own for the field's response): 52 s on 16 vCPUs (AMD EPYC).", "pydefect, finite-size charge corrections, 24 runs: 2 to 4 s each on 4 vCPUs, summing to 59 s.", "Its runs, timed or not, include those on the perfect crystal, and the semilocal search for the defect's structures."]}}